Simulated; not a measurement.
{"formula": "BiFePtO6", "space_group": "P-31c", "property": "band gap", "method": {"name": "HSE06, without phonons or spin–orbit coupling", "program": "dft", "known_error": "In our tests on 44 magnetic insulators of 3d metals, HSE06 missed the measured gap, mostly an edge of absorption, by 0.7 eV on average, and was usually too wide."}, "notes": ["Those differ slightly, which adds to the error of any difference between the runs, and can by itself fail a check.", "Whether the gap is direct is judged in the zone of the magnetic cell, which is twice as large as the crystal's primitive cell and folds its bands.", "Spin–orbit coupling, which is left out, may narrow or close this gap.", "In our tests on 266 insulators with bismuth, it took 0.45 eV off the gap in the median, and up to 1.7.", "HSE06 can hold up moments and open a false gap in a compound that is really a metal, as many with one d electron or a mixed valence are.", "HSE06 with spin–orbit coupling isn't set up here for magnets.", "The remaining notes are on the crystal's structure and ground state.", "r²SCAN+U can choose the wrong magnetic order, or give one to a crystal that really has none."], "caution": "The crystal's structure or ground state is in some doubt; see the notes after the results.", "values": {"band_gap_eV": 0.37, "gap_type": "direct", "least_direct_gap_eV": 0.37, "band_gap_with_spin_orbit_eV": null, "sizes_of_the_largest_moments_within_atomic_spheres_μB": {"Fe": 3.97}}, "structure": {"cell": {"a": 5.145, "c": 9.208}, "sites": [["Bi", "2b", 0, 0, 0], ["Fe", "2c", "1/3", "2/3", 0.25], ["Pt", "2d", "2/3", "1/3", 0.25], ["O", "12i", -0.001, 0.3517, 0.6323]], "relaxed_in": "r²SCAN+U (U = 2.5 eV on Fe)", "starting_structure": "a calculated one from the Alexandria database"}, "ground_state": {"method": "r²SCAN+U", "program": "dft", "energy_above_hull_meV_per_atom": 74, "band_gap_eV": 0.0, "band_gap_with_spin_orbit_eV": 0.0, "magnetic_order": "antiferromagnetic"}, "notes_on_the_results": {"notes": ["The remaining notes are on the crystal's structure and ground state.", "The crystal comes out as a metal with its U, which suits insulators: a U favours moments, and an order of charges or orbitals that would open a gap can be missed."]}, "run_times": {"this_property": ["HSE06 single point with band energies, 2 runs (36 atoms, 45 k-points, spin-polarised): 2.0 min (bands at 7 k-points) and 2.2 min (bands at 14 k-points) on 32 vCPUs (AMD EPYC).", "PBEsol+U single point, 2 runs (36 atoms, 12 k-points, spin-polarised): 18 to 19 s each on 4 vCPUs (AMD EPYC).", "PBEsol+U search for the lowest filling of the orbitals (36 atoms, 12 k-points, spin-polarised, light settings): 17 s on 4 vCPUs (AMD EPYC).", "HSE06 single point with band energies (36 atoms, 45 k-points, bands at 14 k-points, spin-polarised): 22 min on 32 vCPUs (AMD EPYC).", "Together these used 14 vCPU-hours."]}}